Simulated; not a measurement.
{"formula": "CaEuH2I2", "space_group": "P4mm", "property": "effective masses", "method": {"name": "r²SCAN+rVV10 without spin–orbit coupling or phonons, as the bare bands' conductivity masses, averaged over each edge's carriers at 300 K", "program": "The DFT code and BoltzTraP2 26.3.1", "known_error": "We have no test on magnets or on bands as narrow as its holes', whose masses depend strongly on the functional, and whose real carriers often hop as small polarons."}, "notes": ["A carrier's mass is the harmonic mean over directions.", "The distance to the next band is the least at one k-point, among the states within 0.1 eV of the edge.", "A density-of-states mass is that of one band with both spins which would hold as many carriers.", "Spin–orbit coupling on its heavy atoms can change the masses markedly.", "The moments are held in their order, which a real crystal may have lost at 300 K. Another order, even of nearly the same energy, can halve or double a heavy mass.", "Values are capped at 50 mₑ. A heavier mass is only rough, and the interpolation's noise can make it far too light.", "r²SCAN+rVV10 puts europium's filled 4f states too high, so the holes here may be theirs where a real crystal's aren't.", "Coordinates of k are in the reciprocal axes of the conventional cell.", "The remaining notes are on the crystal's structure and ground state.", "r²SCAN can make the volume of a compound of divalent Eu 5% too small.", "r²SCAN puts europium's filled 4f states too high, so the real gap may be much wider than r²SCAN's.", "With spin–orbit coupling a gap in r²SCAN+rVV10 is usually too narrow, so it needn't be nearer the real one than the gap without.", "r²SCAN+rVV10 can choose the wrong magnetic order, or give one to a crystal that really has none."], "caution": "Some of these results are doubtful; see the notes after them.", "values": {"electron_mass_mₑ": 0.52, "electron_masses_by_direction_mₑ": {"in the ab plane": 0.58, "along c": 0.43}, "electron_density_of_states_mass_mₑ": 0.37, "effective_density_of_conduction_states_at_300_K_per_cm3": 5.6e+18, "conduction_bottom_at": "M", "distance_to_the_next_conduction_band_of_its_spin_eV": 0.04, "distance_to_the_conduction_bottom_of_the_other_spin_eV": 0.04, "hole_mass_mₑ": "over 50", "hole_masses_by_direction_mₑ": {"in the ab plane": "over 50", "along c": "over 50"}, "hole_density_of_states_mass_mₑ": 34, "effective_density_of_valence_states_at_300_K_per_cm3": 5e+21, "valence_top_at": "near k = (0.28, 0, 0.49)", "distance_to_the_next_valence_band_of_its_spin_eV": 0.0, "distance_to_the_valence_top_of_the_other_spin_eV": 2.44}, "structure": {"cell": {"a": 4.092, "c": 8.664}, "sites": [["Ca", "1a", 0, 0, 0], ["Eu", "1b", 0.5, 0.5, 0.2859], ["H", "2c", 0.5, 0, 0.1382], ["I", "1a", 0, 0, 0.469], ["I", "1b", 0.5, 0.5, 0.8254]], "relaxed_in": "r²SCAN+rVV10", "starting_structure": "a calculated one from the Open Quantum Materials Database"}, "ground_state": {"method": "r²SCAN+rVV10", "program": "dft", "energy_above_hull_meV_per_atom": 4, "magnetic_order": "ferromagnetic", "kind_of_order_is_decided_in_this_method": false}, "notes_on_the_results": {"notes": ["Holes, whose edge lies at a point near k = (0.28, 0, 0.49): 60 mₑ in the ab plane and 300 along c, with a harmonic mean of 82. Their density-of-states mass, that of one band with both spins which would hold as many carriers as all their valleys do, is 33.9 mₑ. At the edge's own wavevector, the next band of its spin lies 0.05 eV lower. Among the states within 0.1 eV of the edge, that vertical distance falls to zero. The other spin's edge lies about 2.44 eV lower.", "The gap of these bands, 0.94 eV, is well under HSE06's, 2.62, so their edges may be other states than the real ones, or have other shapes.", "The remaining notes are on the crystal's structure and ground state.", "The magnetic order is undecided, since the lowest states are too close to rank with confidence."]}, "run_times": {"this_property": ["r²SCAN+rVV10 single point with band energies, 5 runs (6 atoms, 392 k-points, spin-polarised): from 14 s (bands at 124 k-points) to 23 s (bands at 320 k-points) on 16 vCPUs, summing to 85 s.", "r²SCAN+rVV10 single point with band energies, 2 runs (6 atoms, 392 k-points, spin-polarised): 33 s (bands at 1 k-point) and 43 s (bands at 16 k-points) on 4 vCPUs (Intel Xeon).", "BoltzTraP2, band interpolation and Boltzmann transport (6 atoms, 10 bands, 286 irreducible k-points): 16 s on 4 vCPUs (AMD EPYC).", "Together these used 29 vCPU-minutes."]}}